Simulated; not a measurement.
{"formula": "CdZnAsBr", "space_group": "R3m", "property": "relaxed structure and formation energy", "method": {"name": "r²SCAN+rVV10", "program": "dft"}, "notes": ["A learned potential took the relaxation's first steps, and DFT finished it. No distortion of lower symmetry was looked for, except any that an order of spins or orbitals brings, so the crystal may be unstable against one.", "The hull is built from a list of measured and predicted phases of these elements, in the same method. Most of those were relaxed by a learned potential and then loosely by DFT, which in a few left the potential's cell as it was.", "Our list of phases has no other structure of this formula, so none was compared."], "caution": "Some of these results are doubtful; see the notes after them.", "structure": {"cell": {"a": 4.151, "c": 21.685}, "sites": [["Cd", "3a", 0, 0, 0], ["Zn", "3a", 0, 0, 0.4533], ["As", "3a", 0, 0, 0.1165], ["Br", "3a", 0, 0, 0.5996]], "relaxed_in": "r²SCAN+rVV10", "before_relaxation": {"source": "a calculated one from the Alexandria database", "space_group": "R3m", "cell": {"a": 4.23, "c": 22.734}, "sites": [["Cd", "3a", 0, 0, 0], ["Zn", "3a", 0, 0, 0.4488], ["As", "3a", 0, 0, 0.113], ["Br", "3a", 0, 0, 0.6021]]}}, "values": {"formation_energy_eV_per_atom": -0.447, "energy_above_hull_meV_per_atom": 61, "cohesive_energy_eV_per_atom": 2.34, "band_gap_eV": 0.0, "states_at_fermi_level_per_eV_per_atom": 0.015, "unenhanced_sommerfeld_coefficient_mJ_per_K2_per_mol_of_atoms": 0.03, "density_g_per_cm3": 5.12, "volume_Å3_per_atom": 26.97, "magnetic_order": "none", "dimensions_of_bonding": 3, "is_polar": true, "nearest_neighbours_Å": {"Zn–As": 2.4, "Cd–As": 2.53, "Cd–Br": 2.8}, "neighbours": {"Cd": "1 As at 2.53 Å and 3 Br at 2.80 Å [CdAsBr₃ tetrahedron, angles 96 to 121°]", "Zn": "3 As at 2.40 Å and 1 Br at 3.17 Å [ZnAs₃Br, with angles of 92 and 120°]", "As": "3 Zn at 2.40 Å and 1 Cd at 2.53 Å", "Br": "3 Cd at 2.80 Å and 1 Zn at 3.17 Å"}, "shortest_distances_of_other_pairs_Å": {"Cd–Zn": 3.54}, "lowest_mixture_of_other_formulas": [{"formula": "Zn3As2", "space_group": "I4_1/acd", "share_of_atoms": 0.417, "formation_energy_eV_per_atom": -0.199, "structure_is_from": "the Materials Project"}, {"formula": "Cd4As2Br3", "space_group": "Pa-3", "share_of_atoms": 0.375, "formation_energy_eV_per_atom": -0.61, "structure_is_from": "the Materials Project"}, {"formula": "CdBr2", "space_group": "P6_3mc", "share_of_atoms": 0.188, "formation_energy_eV_per_atom": -1.048, "structure_is_from": "the Materials Project"}, {"formula": "Cd", "share_of_atoms": 0.021}], "energy_above_that_mixture_meV_per_atom": 61}, "notes_on_the_results": {"notes": ["The states at the Fermi level are averaged over about 0.1 eV. The mesh of k-points doesn't resolve so few, so they and the Sommerfeld coefficient are only rough.", "Through its 1 As and 3 Br, Cd shares corners with 6 Cd (Cd–Br–Cd 96°) and 6 Zn. Through its 3 As and 1 Br, Zn shares corners with 6 Cd and 6 Zn (Zn–As–Zn 120°).", "The crystal's strongest bonds, judged by their lengths, formed layers before its relaxation, and now form a three-dimensional network. A bond that joins them, Zn–Br, has shortened from 3.49 to 3.17 Å.", "The formation energy is relative to hcp Cd, hcp Zn, grey As and solid Br₂.", "No lower state came from starting with parallel spins.", "Any gap is under 0.05 eV, as the valence and conduction bands touch or nearly do. They are at most 0.01 eV apart.", "Its bands, in r²SCAN+rVV10, touch or overlap only slightly, and that functional can close a real gap."], "on_the_method": {"known_error": "On compounds with a large volume per atom in our tests, it missed measured formation enthalpies by 0.06 eV per atom and volumes by 1.7% on average. Its competing phases and elements may have used any of our builds. Put on one zero, their energies agreed within 0.13 meV per atom in nine of ten, but about one magnetic run in fifty ended in another state."}}, "run_times": {"relaxation_and_ground_state": ["The learned potential PET-MAD, first guess at the structure, which DFT may not use (4 atoms): 15 s on 4 vCPUs (Intel Xeon).", "r²SCAN+rVV10 single point, 4 runs (4 atoms): from 8 s (108 k-points, spin-polarised) to 11 s (338 k-points, spin-polarised, light settings) on 4 vCPUs (Intel Xeon), summing to 38 s.", "r²SCAN+rVV10 relaxation (4 atoms, 392 k-points, 7 steps): 26 s on 4 vCPUs (Intel Xeon).", "r²SCAN+rVV10 relaxation (4 atoms, 2,048 k-points, 4 steps): 21 s on 16 vCPUs (Intel Xeon).", "r²SCAN+rVV10 single point with band energies, 2 runs (4 atoms, 500 k-points): 16 s (bands at 15 k-points) and 18 s (bands at 213 k-points) on 4 vCPUs (Intel Xeon).", "r²SCAN+rVV10 single point with band energies (4 atoms, 500 k-points, bands at 739 k-points): 9 s on 16 vCPUs (AMD EPYC).", "Together these used 16 vCPU-minutes."]}}